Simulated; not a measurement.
{"formula": "Ba2LaVO6", "space_group": "Fm-3m", "property": "electric field gradients and quadrupole couplings", "method": {"name": "r²SCAN", "program": "dft", "known_error": "In our tests on 74 crystals, 83 quadrupole couplings of various elements lay typically 10% from the measured ones, and within 25% four times in five, though small ones can be far off."}, "notes": ["The gradients are for atoms at rest. Vzz is the tensor's principal value of largest size. A coupling is the size of eQVzz/h, for the isotope's tabulated quadrupole moment Q (Stone, IAEA, INDC(NDS)-0833, 2021).", "The remaining notes are on the crystal's structure and ground state.", "The gap in r²SCAN is typically 20 to 30% too narrow, by our tests."], "values": {"sites": {"Ba": {"Vzz_1e21_V_per_m2": 0.0}, "La": {"Vzz_1e21_V_per_m2": 0.0}, "V": {"Vzz_1e21_V_per_m2": 0.0}, "O": {"Vzz_1e21_V_per_m2": 0.37, "asymmetry": 0.0, "Vzz_axis": "along ⟨100⟩ (towards a neighbouring V)", "isotope": "17O", "quadrupole_coupling_size_MHz": 0.228, "highest_NQR_line_MHz": 0.068}}}, "structure": {"cell": {"a": 8.476}, "sites": [["Ba", "8c", 0.25, 0.25, 0.25], ["La", "4a", 0, 0, 0], ["V", "4b", 0.5, 0.5, 0.5], ["O", "24e", 0.2774, 0, 0]], "relaxed_in": "r²SCAN", "starting_structure": "a calculated one from the Materials Project"}, "ground_state": {"method": "r²SCAN", "program": "dft", "energy_above_hull_meV_per_atom": 157, "magnetic_order": "none"}, "notes_on_the_results": {"notes": ["Among the atoms of O, Vzz lies along 3 different directions.", "By Löwdin's projections, O's p orbital along the axis of Vzz holds 1.60 electrons, and the two across it 1.65 each on average. These counts move charge from anions to cations, so they compare only between sites with like neighbours, and to about 0.03 electron. In our tests an imbalance of under 0.2 electron followed the gradient poorly."]}, "run_times": {"this_property": ["r²SCAN single point with electric field gradients (10 atoms, 7×7×7 k-mesh): 6 s on 4 vCPUs (AMD EPYC).", "r²SCAN single point (10 atoms, 7×7×7 k-mesh): 6 s on 4 vCPUs (AMD EPYC).", "Together these used 48 vCPU-seconds."]}}